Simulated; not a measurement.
{"formula": "Cs2MnGeBr6", "space_group": "Fm-3m", "property": "magnetic ground state among collinear orders", "method": {"name": "r²SCAN+U+rVV10 (U = 1.7 eV on Mn)", "program": "dft", "known_error": "On oxides and halides with a U in our tests, it told rightly whether a magnet has a net moment or is an antiferromagnet in 158 of 184, missed measured ordered moments by 0.3 μB on average, and gave an order to 10 of 11 that really have none. Its competing phases and elements may have used any of our builds. Put on one zero, their energies agreed within 0.13 meV per atom in nine of ten, but about one magnetic run in fifty ended in another state."}, "notes": ["The moments are spins alone, and a site's is that within a sphere whose radius is about 0.4 of its atom's shortest bond.", "In our tests on five chlorides and bromides, the gap in r²SCAN with a U was up to 1.5 eV too narrow."], "caution": "Some of these results are doubtful; see the notes after them.", "structure": {"cell": {"a": 10.88}, "sites": [["Cs", "8c", 0.25, 0.25, 0.25], ["Mn", "4a", 0, 0, 0], ["Ge", "4b", 0.5, 0.5, 0.5], ["Br", "24e", 0.2458, 0, 0]], "relaxed_in": "r²SCAN+U+rVV10 (U = 1.7 eV on Mn)", "starting_structure": "a calculated one from the Alexandria database"}, "values": {"magnetic_order": "antiferromagnetic", "kind_of_order_is_decided_in_this_method": true, "net_moment_μB_per_formula_unit": 0.0, "site_moments_μB": {"Mn": [4.52, -4.52]}, "list_of_orders": [{"order": "the ground state's order (spins opposed in half of the Mn–Mn pairs at 7.69 Å)", "energy_meV_per_magnetic_atom": -7.2}, {"order": "spins opposed in 2/3 of the Mn–Mn pairs at 7.69 Å", "energy_meV_per_magnetic_atom": -1.2}, {"order": "parallel spins", "energy_meV_per_magnetic_atom": 0}]}, "ground_state": {"method": "r²SCAN+U+rVV10", "program": "dft", "energy_above_hull_meV_per_atom": 26}, "notes_on_the_results": {"notes": ["By their coarse meshes of k-points, the list's energies can be several meV off.", "Spins are opposed in half of the Mn–Mn pairs at 7.69 Å and in all at 10.88 Å. The spins form alternating (111) layers, 6.3 Å apart. With its spins parallel, the net moment is 5.00 μB per formula unit, which counts the spin outside the spheres too.", "This is the lowest state found from three collinear starts. The list's distances and energies, per Mn, are from rougher runs with fewer k-points, on the structure relaxed from parallel spins. With the full k-points, and relaxed only where that promised a gain, this state lies 7.0 meV per Mn below parallel spins. Relaxing this order promised next to no gain, so its structure is the one to which the parallel start relaxed."]}}